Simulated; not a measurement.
{"formula": "Ag2TeS3", "space_group": "Cc", "property": "point defect", "of": {"defect": "P on S's site", "site": ["S", "4a", 0.281, 0.128, 0.6375]}, "method": {"name": "HSE06 supercell at one k-point, with the atoms held where r²SCAN left them after a search in PBEsol, and corrected for its size", "program": "VASP 6.6.1, with our DFT code for the band gap and the permittivities, and pydefect 0.10.1 for the correction"}, "notes": ["Only the nearest neighbours are listed, so longer bonds may be left out.", "The remaining notes are on the crystal's structure and ground state.", "r²SCAN puts Cu's and Ag's filled d levels too high, so such a compound's gap is typically 0.6 to 1.1 eV too narrow, and can close."], "caution": "Some of these results are doubtful; see the notes after them.", "values": {"host_band_gap_eV": 2.27, "stable_charges": [2, 1, -1], "transition_levels": [{"charges": "+2/+1", "above_valence_band_eV": 0.09, "below_conduction_band_eV": 2.18}, {"charges": "+1/-1", "above_valence_band_eV": 0.84, "below_conduction_band_eV": 1.43}]}, "structure": {"cell": {"a": 6.832, "b": 11.562, "c": 7.987, "beta": 115.79}, "sites": [["Ag", "4a", 0, 0.0499, 0], ["Ag", "4a", 0.004, 0.2808, 0.455], ["Te", "4a", 0.0149, 0.3954, 0.9857], ["S", "4a", 0.2308, 0.2287, 0.1007], ["S", "4a", 0.2598, 0.4601, 0.6801], ["S", "4a", 0.281, 0.128, 0.6375]], "relaxed_in": "r²SCAN", "starting_structure": "a measured one from the Crystallography Open Database"}, "ground_state": {"method": "r²SCAN", "program": "our DFT code", "energy_above_hull_meV_per_atom": 0, "magnetic_order": "none"}, "notes_on_the_results": {"notes": ["Charges from +3 to −1 were calculated, in a supercell of 48 atoms whose images lie 11.4 Å apart. There, at one mean-value k-point, away from Γ, VASP relaxed 20 defect structures with PBEsol, and then, with r²SCAN, the best at each charge that the defect held. A relaxation stops, often at its first step in the second functional, once it is predicted to gain under 4 meV more in the first or 8 meV in the second, and that gain is counted. One that runs out of steps may have up to 50 meV left. The size correction (after Kumagai and Oba) uses a static permittivity of 10.0 to 14.6 by axis. Of three sites it is on the one that is lowest at a charge of −1, by 0.10 and 0.28 eV in PBEsol. Its other charges were started only there, and on another site its levels may differ.", "VASP then ran HSE06 on six of the defect's structures and on the perfect cell, with the atoms held. Those are the states that were stable in r²SCAN or might become so, and the hybrid hasn't tested any other charge. The valence-band top is the perfect cell's highest level, moved by r²SCAN's step from its k-point to the true top, and the gap of 2.3 eV is HSE06's by our DFT code. These values leave out spin–orbit coupling, which narrows the ground state's gap by 0.04 eV.", "As the Fermi level rises through the gap, the defect's charge goes from +2 to +1, then −1. (+2/+1) lies 0.09 eV above the valence-band top and 2.18 eV below the conduction-band bottom. (+1/−1) lies 0.84 eV above the valence-band top and 1.43 eV below the conduction-band bottom. It takes more than one electron at once (negative U), and there the charge 0 lies 0.12 eV higher.", "Counting from the valence-band top, the study from r²SCAN's energies, in the same gap, has (+2/+1) at 0.28 eV; (+1/−1) at 0.78 eV.", "At a charge of −1, it has 1 Te at 2.41 Å and 3 Ag at 2.44 to 2.49 Å, where S had 1 Te at 2.40 Å and 3 Ag at 2.54 to 2.70 Å. At a charge of +1, it has 1 S at 2.19 Å, 2 Ag at 2.44 Å and 1 Te at 2.52 Å, where S had 1 Te at 2.40 Å and 3 Ag at 2.54 to 2.70 Å (of which 1 Ag is now 4.22 Å away), and lies 0.9 Å off the site, and one S atom has moved 0.8 Å towards the defect's site. At a charge of +2, with one unpaired electron and 62% of the atoms' spin on one P, one S and one Ag, it has 1 S at 2.10 Å, 2 Ag at 2.48 Å and 1 Te at 2.58 Å, where S had 1 Te at 2.40 Å and 3 Ag at 2.54 to 2.70 Å (of which 1 Ag is now 4.25 Å away), and lies 1.0 Å off the site, and one S atom has moved 0.8 Å towards the defect's site.", "That near the valence-band top, and at so high a charge, (+2/+1) may not lie in the gap at all, given the error of the correction for the cell's size."], "on_the_method": {"known_error": "Only two deep acceptors' levels were checked, which were 0.06 and 0.13 eV deeper than measured."}}, "run_times": {"this_property": ["Our DFT code, r²SCAN single point (12 atoms, 36 k-points): 12 s on 4 vCPUs (Intel Xeon).", "Our DFT code, HSE06 single point with band energies (12 atoms, 36 k-points, bands at 3 k-points): 1.9 min on 16 vCPUs (Intel Xeon).", "Our DFT code, r²SCAN single point with band energies (12 atoms, 84 k-points, bands at 4 k-points): 25 s on 4 vCPUs (Intel Xeon).", "Our DFT code, r²SCAN DFPT Γ-point phonons, permittivity and Born charges with their ground state (12 atoms, 63 k-points, further k-points of its own for the field's response): 84 s on 16 vCPUs (AMD EPYC).", "pydefect, finite-size charge corrections, 30 runs: 2 to 4 s each on 4 vCPUs, summing to 90 s.", "Its runs, timed or not, include those on the perfect crystal, and the semilocal search for the defect's structures."]}}